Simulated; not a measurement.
{"formula": "CsWBr6", "space_group": "C2/c", "property": "refractive index and optical absorption", "method": {"name": "r²SCAN+U+rVV10 by independent particles, moved to HSE06's gap, without excitons, local fields, phonons or spin–orbit coupling", "program": "dft", "known_error": "We have no test on magnets, and in our tests on 54 other crystals with direct gaps over 1.2 eV, it missed the refractive index measured below the gap by 3% on average."}, "notes": ["In a magnet one shift for all transitions is crude, and those within an ion's own shell, which colour many such crystals, are missing. If p, d or f levels of W form a band edge, spin–orbit coupling mixes them, which can brighten a weak or forbidden transition, though not one that parity forbids, and can shrink the spread between polarisations.", "Spin–orbit coupling, which is left out, may change the gap and this spectrum.", "The onsets share the error of HSE06's gap. In our one test on a magnet of a 4d or 5d metal HSE06's gap was about 2 eV wider than the measured one, and in 44 magnetic insulators of 3d metals it missed by 0.7 eV on average.", "Coordinates of k are in the reciprocal axes of the conventional cell.", "The remaining notes are on the crystal's structure and ground state.", "The magnetic orders were compared without spin–orbit coupling, which is strong on W, and can change which is lowest.", "r²SCAN+U+rVV10 can choose the wrong magnetic order, or give one to a crystal that really has none."], "caution": "The crystal's structure or ground state is in some doubt; see the notes after the results.", "values": {"refractive_index_at_long_wavelengths": 2.37, "electronic_permittivity": 5.61, "refractive_index_at_589_nm": 2.29, "refractive_index_at_589_nm_by_polarisation": {"at 4° from a": 2.08, "along b": 2.22, "nearly perpendicular to the ab plane": 2.54}, "birefringence_at_long_wavelengths": 0.131, "birefringence_at_589_nm": 0.46, "abbe_number": null, "onset_of_direct_absorption_at_1_per_μm_eV": 1.32, "onset_above_band_gap_eV": 0.19, "onset_of_direct_absorption_at_10_per_μm_eV": 1.75, "direct_absorption_at_589_nm_per_μm": 14, "efficiency_of_an_ideal_solar_cell_0.5_μm_thick_by_direct_absorption_percent": 28.9}, "structure": {"cell": {"a": 12.507, "b": 6.564, "c": 12.803, "beta": 101.48}, "sites": [["Cs", "4e", 0, 0.096, 0.25], ["W", "4c", 0.25, 0.25, 0], ["Br", "8f", 0.0773, 0.3985, 0.8971], ["Br", "8f", 0.1495, 0.0633, 0.5367], ["Br", "8f", 0.2128, 0.4138, 0.1669]], "relaxed_in": "r²SCAN+U+rVV10 (U = 3 eV on W)", "starting_structure": "a calculated one from the Alexandria database"}, "ground_state": {"method": "r²SCAN+U+rVV10", "program": "dft", "energy_above_hull_meV_per_atom": 3, "magnetic_order": "antiferromagnetic", "kind_of_order_is_decided_in_this_method": false}, "notes_on_the_results": {"notes": ["Every transition is moved up by 0.03 eV, which makes the least direct gap 1.16 eV, as in HSE06. The band gap in HSE06 is 1.13 eV, and without phonons nothing is absorbed between the two.", "The transition across r²SCAN+U+rVV10's least direct gap, at a point near k = (0.32, 0.23, −0.43), is weak: its Kane energy 2|p|²/m is 0.02 eV, as a mean over polarisations. No transition at that point up to 3.0 eV higher has a mean Kane energy of 1 eV.", "Some polarisation reaches 1 per μm at 1.17 eV, and at 1.59 eV all of them do, a spread of 0.42 eV. The first polarisation lies along b and the last at 22° from c, 90° apart.", "Up to 8 eV, the mean ε₂, smoothed by 0.1 eV, has peaks of 4.0 at 1.9 eV, 4.4 at 2.6 eV, 3.7 at 5.2 eV and 4.3 at 6.8 eV.", "Light of 589 nm lies above the direct gap, so the index there is the real part of a complex one, which we haven't tested and which can change fast with the wavelength. The mean index doesn't rise from 656 nm to 486, where it is 2.69 and 2.37, so it has no Abbe number.", "Sunlight (AM1.5G) offers 43.6 mA/cm² above the band gap of 1.13 eV, of which a film 500 nm thick on a mirror, with no reflection at its front, absorbs 37.8. With only the radiative loss of a perfect absorber with that gap, a film's efficiency would be 28.9%.", "The remaining notes are on the crystal's structure and ground state.", "The magnetic order is undecided, since the lowest states are too close to rank with confidence.", "The gap depends on the order: in r²SCAN+U+rVV10 and on the same k-points, another state, with a net moment of 1.0 μB per formula unit, has a gap that is 0.21 eV narrower.", "The gap in r²SCAN+U+rVV10 may be too narrow, but a U on Mo or W can also open a gap in a crystal that is really a metal."]}, "run_times": {"this_property": ["HSE06 single point with band energies, 2 runs (16 atoms, 24 k-points, spin-polarised): 47 s (bands at 7 k-points) and 88 s (bands at 5 k-points) on 32 vCPUs.", "PBEsol+U single point, 2 runs (16 atoms, 9 k-points, spin-polarised): 18 to 25 s each on 4 vCPUs (Intel Xeon).", "PBEsol+U search for the lowest filling of the orbitals (16 atoms, 9 k-points, spin-polarised, light settings): 2.1 min on 4 vCPUs (Intel Xeon).", "r²SCAN+U+rVV10 single point with independent-particle optics (16 atoms, 72 k-points, 36-point k-mesh for the optics, 164 bands, k·p interpolation between the k-points, spin-polarised): 51 s on 16 vCPUs (AMD EPYC).", "r²SCAN+U+rVV10 single point with independent-particle optics (16 atoms, 72 k-points, 1 k-point for the optics, 37 empty bands, spin-polarised): 1.8 min on 16 vCPUs (Intel Xeon).", "Together these used 2.1 vCPU-hours."]}}